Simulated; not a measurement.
{"material": "ZrReSi", "space_group": "P-62m (189)", "method": "Plane-wave PAW DFT in our DFT code, on a perfect, fully ordered crystal, which may really be disordered, or stable only at another pressure or temperature. The main method, r²SCAN, relaxed it at 0 K within its space group, and searched its primitive cell for a lower electronic or magnetic state. Its Fermi surface is in r²SCAN, PBEsol, LAK (the meta-GGA of Lebeda, Aschebrock and Kümmel), HSE06 and r²SCAN with spin–orbit coupling, all from that structure and any moments, with no further search. Spin–orbit coupling is left out unless it's named. The interpolated bands were cut into sheets at a row of energies, for a thermal mean at 295 K, and Chambers's formula was summed over the electrons' semiclassical orbits on them, without magnetic breakdown. Except in any section on phonons, the scattering isn't calculated. Every state is assumed to have either the same mean free path λ or the same relaxation time, whose size then cancels from the weak-field Hall coefficient.", "definitions": "The Hall tensor R is that of E = (R B) × J, and is negative for electrons. Its mean is a third of its trace. The Hall density is 1/|eR|, from that mean, and counts the carriers only for a single round pocket. ρλ is the resistivity times an equal path, and its mean is that of the mean conductivity. The Hall mobility is the size of the mean R over the mean resistivity, so in an anisotropic metal it mixes directions. It's left out where the anisotropy is extreme, or puts it above the mobility for every choice of axes. The ballistic conductance is per area of the named plane. x lies along a, y in the plane of a and b, and z at right angles to both.", "tests": "Our tests, as shares of a Hall tensor's largest component (or of 0.5e-10 m³/C, if that is more), for assumed scattering: in the main method, finer meshes and sheets moved about 4,000 metals' tensors at 0 K by a median 0.3%, about one in 100 by over 10%, and the worst by 56%. Our own sum over the triangles stands in for the orbits where the usual sheets failed, where ρλ differs over tenfold between directions, or where the tensors at 0 and 295 K lie very far apart. In PBEsol, VASP with BoltzTraP2 repeated 131 cells of up to 8 atoms within a median 2.5% for equal paths and 5% for equal times, though a tenth were over about 20% off, and the worst 73%. The finer settings moved the mean transverse magnetoresistance at 100 T nm by a median 0.3% of itself and up to 20%, where it's over 0.001%. HSE06's k-mesh is twice as coarse as the others', and neither it nor the phonons' meshes were tested.", "lab_check": "Our Hall coefficients missed their lab check, which was fixed beforehand for equal paths. In 15 nonmagnetic compounds at room temperature, two of them silicides and none an aluminide, the main method's differed from the measured ones by a median 59%, with one sign wrong, and 5 of 14 elements' signs were wrong too. For equal times the compounds' differed by 57%, with no sign wrong. With the phonons' own scattering they differed by 39%, with no sign wrong, in the 14 that gave a value. Most of the measurements are of films or were read off figures, and three doubtful ones were left out. Other studies of three of our worst misses, which we looked for only afterwards, differ from those used by up to tenfold and lie nearer to ours, so these figures may overstate our errors up to twofold.", "series": ["Crystals in P-62m with 3 Re, 1+2 Si and 3 X in the primitive cell: Hall coefficients"], "doubts": ["Some of these results are doubtful; see the notes after them."], "with_the_phonons'_scattering": "Its phonons weren't calculated, so its stability is unchecked too.", "Hall_coefficient_at_295_K_for_assumed_scattering_1e-10_m3_C": {"r²SCAN": {"equal_mean_free_paths": {"field along a": 9.12, "field along c": 34.5, "mean": 17.6}, "equal_relaxation_times": {"field along a": 6.59, "field along c": 28.6, "mean": 13.9}}, "PBEsol": {"equal_mean_free_paths": {"field along a": 8.04, "field along c": 32.0, "mean": 16.0}, "equal_relaxation_times": {"field along a": 5.17, "field along c": 24.6, "mean": 11.7}}, "LAK": {"equal_mean_free_paths": {"field along a": 10.6, "field along c": 34.6, "mean": 18.6}, "equal_relaxation_times": {"field along a": 7.7, "field along c": 29.4, "mean": 14.9}}, "HSE06": {"equal_mean_free_paths": {"field along a": 13.4, "field along c": 28.6, "mean": 18.4}, "equal_relaxation_times": {"field along a": 10.7, "field along c": 23.7, "mean": 15.1}}, "r²SCAN with spin–orbit coupling": {"equal_mean_free_paths": {"field along a": 14.4, "field along c": 15.9, "mean": 14.9}, "equal_relaxation_times": {"field along a": 9.08, "field along c": 17.6, "mean": 11.9}}}, "its_mean_for_equal_paths": {"sign": "All 5 methods with a value have it positive, though they share that assumption.", "range_across_methods_1e-10_m3_C": 3.7, "as_percent_of_their_mean_size": 22.0}, "from_that_mean": {"r²SCAN": {"sign": "as of holes", "Hall_density_1e22_per_cm3": 0.355, "Hall_density_per_atom": 0.0568, "Hall_mobility_for_each_nm_of_path_cm2_V_s": 4.73}, "PBEsol": {"sign": "as of holes", "Hall_density_1e22_per_cm3": 0.389, "Hall_density_per_atom": 0.0623, "Hall_mobility_for_each_nm_of_path_cm2_V_s": 4.37}, "LAK": {"sign": "as of holes", "Hall_density_1e22_per_cm3": 0.336, "Hall_density_per_atom": 0.0538, "Hall_mobility_for_each_nm_of_path_cm2_V_s": 4.98}, "HSE06": {"sign": "as of holes", "Hall_density_1e22_per_cm3": 0.339, "Hall_density_per_atom": 0.0542, "Hall_mobility_for_each_nm_of_path_cm2_V_s": 4.94}, "r²SCAN with spin–orbit coupling": {"sign": "as of holes", "Hall_density_1e22_per_cm3": 0.419, "Hall_density_per_atom": 0.0671, "Hall_mobility_for_each_nm_of_path_cm2_V_s": 4.03}}, "by_band_in_r²SCAN_for_equal_paths": {"about": "The bands near the Fermi level, upwards in energy, but for those with next to no part. Two that a screw axis sticks together on a face of the zone count as one.", "bands": [{"percent_of_the_conductivity": 0.0, "part_of_the_mean_Hall_coefficient_1e-10_m3_C": 0.005}, {"percent_of_the_conductivity": 51.4, "part_of_the_mean_Hall_coefficient_1e-10_m3_C": 20.9}, {"percent_of_the_conductivity": 48.6, "part_of_the_mean_Hall_coefficient_1e-10_m3_C": -3.29}]}, "magnetoresistance": {"about": "The rise of the resistivity in a field, in % and to no finer than 0.001, for equal paths. It depends only on the field times the path. A mean is over fields and currents along x, y and z. These values have no lab check.", "transverse_mean": {"r²SCAN": {"100 T nm": 1.3, "1000 T nm": 31.0}, "PBEsol": {"100 T nm": 1.6, "1000 T nm": 37.0}, "LAK": {"100 T nm": 1.2, "1000 T nm": 29.0}, "HSE06": {"100 T nm": 0.94, "1000 T nm": 29.0}, "r²SCAN with spin–orbit coupling": {"100 T nm": 1.9, "1000 T nm": 49.0}}, "longitudinal_mean": {"r²SCAN": {"100 T nm": 0.62, "1000 T nm": 8.3}, "PBEsol": {"100 T nm": 0.69, "1000 T nm": 9.4}, "LAK": {"100 T nm": 0.63, "1000 T nm": 8.6}, "HSE06": {"100 T nm": 0.56, "1000 T nm": 9.4}, "r²SCAN with spin–orbit coupling": {"100 T nm": 0.9, "1000 T nm": 15.0}}, "in_r²SCAN_at_100_T_nm": {"field along x": {"current along x": 0.87, "current along y": 1.8, "current along z": 0.73}, "field along y": {"current along x": 1.9, "current along y": 0.78, "current along z": 0.72}, "field along z": {"current along x": 1.4, "current along y": 1.4, "current along z": 0.22}}}, "Fermi_surface": {"r²SCAN": {"rho_lambda_1e-16_ohm_m2": {"along a": 61.9, "along c": 20.7, "mean": 37.2}, "mean_speed_1e5_m_s": 3.9, "ballistic_conductance_1e15_S_m2": {"(0001)": 0.279, "(10-10)": 0.132, "(11-20)": 0.139, "(10-11)": 0.262}}, "PBEsol": {"rho_lambda_1e-16_ohm_m2": {"along a": 61.6, "along c": 20.3, "mean": 36.7}, "mean_speed_1e5_m_s": 3.61, "ballistic_conductance_1e15_S_m2": {"(0001)": 0.283, "(10-10)": 0.132, "(11-20)": 0.138, "(10-11)": 0.266}}, "LAK": {"rho_lambda_1e-16_ohm_m2": {"along a": 62.2, "along c": 20.7, "mean": 37.3}, "mean_speed_1e5_m_s": 4.01, "ballistic_conductance_1e15_S_m2": {"(0001)": 0.279, "(10-10)": 0.133, "(11-20)": 0.139, "(10-11)": 0.262}}, "HSE06": {"rho_lambda_1e-16_ohm_m2": {"along a": 61.1, "along c": 21.0, "mean": 37.3}, "mean_speed_1e5_m_s": 4.58, "ballistic_conductance_1e15_S_m2": {"(0001)": 0.276, "(10-10)": 0.134, "(11-20)": 0.14, "(10-11)": 0.26}}, "r²SCAN with spin–orbit coupling": {"rho_lambda_1e-16_ohm_m2": {"along a": 67.7, "along c": 19.4, "mean": 37.0}, "mean_speed_1e5_m_s": 3.5, "ballistic_conductance_1e15_S_m2": {"(0001)": 0.297, "(10-10)": 0.127, "(11-20)": 0.131, "(10-11)": 0.272}}}, "at_0_K": {"Hall_coefficient_1e-10_m3_C": {"r²SCAN": {"equal_mean_free_paths": {"field along a": 10.2, "field along c": 40.5, "mean": 20.3}, "equal_relaxation_times": {"field along a": 8.13, "field along c": 32.5, "mean": 16.2}}}, "largest_change_of_a_component_with_finer_meshes_and_sheets_in_r²SCAN": {"equal_mean_free_paths": {"1e-10_m3_C": 0.11, "percent_of_the_largest_component": 0.3}, "equal_relaxation_times": {"1e-10_m3_C": 0.21, "percent_of_the_largest_component": 0.6}}}, "copper_calculated_likewise": {"Hall_coefficient_at_295_K_1e-10_m3_C": {"with_the_phonons'_scattering": {"r²SCAN": -0.399, "PBEsol": -0.389, "RPBE": -0.477}, "equal_mean_free_paths": {"r²SCAN": -0.357, "PBEsol": -0.358, "LAK": -0.35, "HSE06": -0.375}, "equal_relaxation_times": {"r²SCAN": -0.452, "PBEsol": -0.453, "LAK": -0.444, "HSE06": -0.472}}, "transverse_magnetoresistance_at_100_T_nm_percent": {"r²SCAN": 0.027, "PBEsol": 0.027, "LAK": 0.027, "HSE06": 0.028}}, "structure_in_r²SCAN": {"conventional_cell": {"lengths_A": [6.9728, 6.9728, 3.4227], "angles_deg": [90.0, 90.0, 120.0]}, "primitive_vectors_A": [[6.9728, 0.0, 0.0], [-3.4864, 6.0386, 0.0], [0.0, 0.0, 3.4227]], "fractional_sites": [["Zr", 0.4035, 0.0, 0.0], ["Zr", 0.0, 0.4035, 0.0], ["Zr", 0.5965, 0.5965, 0.0], ["Re", 0.746, 0.0, 0.5], ["Re", 0.0, 0.746, 0.5], ["Re", 0.254, 0.254, 0.5], ["Si", 0.0, 0.0, 0.0], ["Si", 0.3333, 0.6667, 0.5], ["Si", 0.6667, 0.3333, 0.5]]}, "notes_on_the_results": {"doubts": ["In HSE06 the program warned of a possible lower state, with a gap or unpaired spins, though true metals can get that warning too. None was searched for.", "In r²SCAN its ρλ differs 3-fold between directions, so a polycrystal's Hall coefficient can lie far from this mean."]}, "run_times": ["r²SCAN relaxation of the crystal, with a search for lower electronic states, in our DFT code (9 atoms): 174 s on 32 vCPUs (Intel Xeon).", "r²SCAN Fermi sheets at 295 K, with their orbits in a magnetic field, in our DFT code (9 atoms): 156 s on 16 vCPUs (Intel Xeon).", "r²SCAN Fermi sheets at 0 K, with their orbits in a magnetic field, in our DFT code, 2 runs (9 atoms): 34 to 43 s each on 16 vCPUs (Intel Xeon).", "PBEsol Fermi sheets at 295 K, with their orbits in a magnetic field, in our DFT code (9 atoms): 102 s on 16 vCPUs (Intel Xeon).", "LAK Fermi sheets at 295 K, with their orbits in a magnetic field, in our DFT code (9 atoms): 55 s on 16 vCPUs (Intel Xeon).", "HSE06 Fermi sheets at 295 K, with their orbits in a magnetic field, in our DFT code (9 atoms): 83 s on 16 vCPUs (Intel Xeon).", "r²SCAN with spin–orbit coupling Fermi sheets at 295 K, with their orbits in a magnetic field, in our DFT code (9 atoms): 329 s on 16 vCPUs (Intel Xeon)."]}